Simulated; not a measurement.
{"formula": "MgCdSe2", "space_group": "R3m", "property": "point defect", "of": {"defect": "F on Se's site", "site": ["Se", "3a", 0, 0, 0.3709]}, "method": {"name": "HSE06 supercell at one k-point, with the atoms held where r²SCAN+rVV10 left them after a search in PBEsol, and corrected for its size", "program": "VASP 6.6.1, with our DFT code for the band gap and the permittivities, and pydefect 0.10.1 for the correction"}, "notes": ["Charges from +1 to −1 were calculated, in a supercell of 48 atoms whose images lie 11.3 Å apart. There, at one mean-value k-point, away from Γ, VASP relaxed twelve defect structures with PBEsol, and then, with r²SCAN+rVV10, the best at each charge that the defect held. A relaxation stops, often at its first step in the second functional, once it is predicted to gain under 4 meV more in the first or 8 meV in the second, and that gain is counted. One that runs out of steps may have up to 50 meV left. The size correction (after Kumagai and Oba) uses a static permittivity of 7.9 to 8.1 by axis. Of two sites it is on the one that is lowest at a charge of +1, by 0.28 eV in PBEsol. Its other charges were started only there, and on another site its levels may differ.", "Only the nearest neighbours are listed, so longer bonds may be left out.", "The remaining notes are on the crystal's structure and ground state.", "The gap in r²SCAN+rVV10 is typically 20 to 30% too narrow, by our tests."], "caution": "Some of these results are doubtful; see the notes after them.", "structure": {"cell": {"a": 4.256, "c": 20.802}, "sites": [["Mg", "3a", 0, 0, 0], ["Cd", "3a", 0, 0, 0.4979], ["Se", "3a", 0, 0, 0.3709], ["Se", "3a", 0, 0, 0.8768]], "relaxed_in": "r²SCAN+rVV10", "starting_structure": "a calculated one from the Alexandria database"}, "values": {"host_band_gap_eV": 2.31, "stable_charges": null, "transition_levels": [{"charges": "+1/-1", "above_valence_band_eV": null, "below_conduction_band_eV": null}]}, "ground_state": {"method": "r²SCAN+rVV10", "program": "our DFT code", "energy_above_hull_meV_per_atom": 15, "magnetic_order": "none"}, "notes_on_the_results": {"notes": ["VASP then ran HSE06 on four of the defect's structures and on the perfect cell, with the atoms held. Those are the states that were stable in r²SCAN or might become so, and the hybrid hasn't tested any other charge. The valence-band top is the perfect cell's highest level, moved by r²SCAN's step from its k-point to the true top, and the gap of 2.3 eV is HSE06's by our DFT code.", "As the Fermi level rises through the gap, the defect's charge seems to go from +1 to −1. (+1/−1) isn't settled: at a charge of 0, the study in r²SCAN, with self-interaction taken out, traps its electron, and the hybrid binds it less than that study does, and by under 0.6 eV if at all, on a structure from that study. Whatever that state's energy, the charges +1 and −1 cross 2.12 eV above the valence-band top and 0.19 eV below the conduction-band bottom, so the donor level is at least that deep. The charge of −1 may not be stable at all, since the state at a charge of 0 may lie lower.", "Counting from the valence-band top, the study from r²SCAN+rVV10's energies, in the same gap, has (+1/0) at 1.92 eV; (0/−1) at 1.94 eV. That study's energy at a charge of 0 isn't plain r²SCAN's, whose self-interaction tends to spread a carrier. The trapped electron's energy is taken from its orbital, as calculated in the same structure without that carrier. Not all of that study's levels are settled.", "At a charge of +1, it has 2 Mg at 1.93 Å, where Se had 3 Mg at 2.58 Å and 1 Cd at 2.64 Å (of which 1 Mg is now 3.85 Å away and 1 Cd is now 3.90 Å away), and lies 0.9 Å off the site, and one Cd atom has moved 0.7 Å away from the defect's site. At a charge of −1, it has 2 Mg at 1.90 Å, where Se had 3 Mg at 2.58 Å and 1 Cd at 2.64 Å (of which 1 Mg is now 3.57 Å away and 1 Cd is now 3.14 Å away), and lies 1.5 Å off the site, and one Cd atom has moved 1.0 Å towards the defect's site.", "With self-interaction taken out, the study in r²SCAN traps an electron 0.39 eV from the conduction-band bottom, at a charge of 0. Methods can differ by half an eV or more on such a carrier, even on one structure.", "These further numbers aren't settled. A state at a charge of 0 isn't counted, since a carrier is bound less than in r²SCAN with its self-interaction taken out. If it is counted, then by HSE06's own states, at +1, 0 and −1, (+1/0) lies 0.04 eV inside the conduction band.", "Another form of this crystal is 1 meV per atom lower, so this one may be unstable to a distortion that this supercell can't hold."], "on_the_method": {"known_error": "Twenty donors' levels were 0.13 eV from measured ones on average, but the eight deeper than 0.1 eV were 0.3 off and the worst 1.2."}}, "run_times": {"this_property": ["Our DFT code, r²SCAN single point, 2 runs (4 atoms): 6 s (108 k-points) and 9 s (392 k-points) on 4 vCPUs (AMD EPYC).", "Our DFT code, r²SCAN single point with band energies, 3 runs (4 atoms): from 6 s (108 k-points, bands at 3 k-points) to 9 s (108 k-points, bands at 68 k-points) on 4 vCPUs, summing to 21 s.", "Our DFT code, HSE06 single point (4 atoms, 108 k-points): 11 s on 16 vCPUs (Intel Xeon).", "Our DFT code, r²SCAN DFPT Γ-point phonons, permittivity and Born charges with their ground state (4 atoms, 196 k-points, further k-points of its own for the field's response): 69 s on 4 vCPUs (Intel Xeon).", "pydefect, finite-size charge corrections, 16 runs: 1 to 3 s each on 4 vCPUs, summing to 32 s.", "Its runs, timed or not, include those on the perfect crystal, and the semilocal search for the defect's structures."]}}